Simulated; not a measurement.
{"formula": "Cs3CeCu2Br9", "space_group": "P-3m1", "property": "relaxed structure and formation energy", "method": {"name": "r²SCAN+rVV10", "program": "dft", "known_error": "On compounds with a large volume per atom in our tests, it missed measured formation enthalpies by 0.06 eV per atom and volumes by 1.7% on average. Its competing phases and elements may have used any of our builds. Put on one zero, their energies agreed within 0.13 meV per atom in nine of ten, but about one magnetic run in fifty ended in another state."}, "notes": ["The hull is built from a list of measured and predicted phases of these elements, in the same method. Most of those were relaxed by a learned potential and then loosely by DFT, which in a few left the potential's cell as it was.", "In our tests the cohesive energies of 22 transition metals missed by 0.4 eV per atom on average, and a compound carries its elements' errors in proportion.", "The states at the Fermi level are averaged over about 0.1 eV.", "A label such as Cs1 counts that element's sites, in the structure's order.", "The formation energy is relative to bcc Cs, fcc Ce, fcc Cu and solid Br₂.", "Our list of phases has no other structure of this formula, so none was compared.", "r²SCAN leaves the 4f electron of trivalent Ce at the Fermi level, which can make an insulator a metal. A partly filled 4f shell has several states in r²SCAN, and a calculation can end in one that is up to 0.1 eV per atom above the lowest. r²SCAN binds monovalent Cu in halides too weakly against divalent Cu and the metal, by 0.3 to 0.5 eV for each Cu atom in our tests against measurement. So it makes the real CuCl, CuBr and CuI unstable, and halides with less Cu too stable.", "Without a U, r²SCAN+rVV10 can turn an insulating oxide or halide with moments into a metal.", "r²SCAN+rVV10 can give a metal moments that are too large, or that the real one lacks, and can choose the wrong order.", "The moment on Ce is the spin alone, without the orbital moment, which opposes the spin and is usually larger."], "caution": "Some of these results are doubtful; see the notes after them.", "structure": {"cell": {"a": 7.638, "c": 9.43}, "sites": [["Cs", "1a", 0, 0, 0], ["Cs", "2d", "1/3", "2/3", 0.3201], ["Ce", "1b", 0, 0, 0.5], ["Cu", "2d", "1/3", "2/3", 0.8688], ["Br", "3e", 0.5, 0, 0], ["Br", "6i", 0.1747, 0.8253, 0.6758]], "relaxed_in": "r²SCAN+rVV10", "before_relaxation": {"source": "a calculated one from the Alexandria database", "space_group": "P-3m1", "cell": {"a": 8.029, "c": 9.915}, "sites": [["Cs", "1a", 0, 0, 0], ["Cs", "2d", "1/3", "2/3", 0.3436], ["Ce", "1b", 0, 0, 0.5], ["Cu", "2d", "1/3", "2/3", 0.9377], ["Br", "3e", 0.5, 0, 0], ["Br", "6i", 0.1655, 0.8345, 0.6646]]}}, "values": {"formation_energy_eV_per_atom": -1.556, "energy_above_hull_meV_per_atom": 22, "cohesive_energy_eV_per_atom": 3.44, "band_gap_eV": 0.0, "states_at_fermi_level_per_eV_per_atom": 0.67, "unenhanced_sommerfeld_coefficient_mJ_per_K2_per_mol_of_atoms": 1.57, "density_g_per_cm3": 4.83, "volume_Å3_per_atom": 31.76, "magnetic_order": "ferromagnetic", "kind_of_order_is_decided_in_this_method": true, "net_moment_μB_per_formula_unit": 1.55, "dimensions_of_bonding": 3, "is_polar": false, "nearest_neighbours_Å": {"Cu–Br": 2.53, "Ce–Br": 2.84, "Cs–Br": 3.74}, "neighbours": {"Cs1": "12 Br (6 at 3.82 and 6 at 3.83 Å) [CsBr₁₂ cuboctahedron]", "Cs2": "12 Br (3 at 3.74, 6 at 3.82 and 3 at 3.96 Å) [CsBr₁₂ cuboctahedron]", "Ce": "6 Br at 2.84 Å [CeBr₆ octahedron]", "Cu": "6 Br (3 at 2.53 and 3 at 2.78 Å) [CuBr₆ octahedron, angles 82 to 98°]", "Br1": "2 Cu at 2.53 Å (180° apart) and 4 Cs (2 at 3.74 and 2 at 3.82 Å)", "Br2": "1 Cu at 2.78 Å, 1 Ce at 2.84 Å and 4 Cs (2 at 3.82, 1 at 3.83 and 1 at 3.96 Å)"}, "lowest_mixture_of_other_formulas": [{"formula": "Cs2CeBr5", "space_group": "Pnma", "share_of_atoms": 0.533, "formation_energy_eV_per_atom": -2.168, "structure_is_by_analogy": true}, {"formula": "CsCu2Br4", "space_group": "I4/m", "share_of_atoms": 0.467, "formation_energy_eV_per_atom": -0.904, "structure_is_from": "Alexandria"}], "energy_above_that_mixture_meV_per_atom": 22}, "notes_on_the_results": {"notes": ["DFT reaches this structure both by itself and after a learned potential has taken the relaxation's first steps. No distortion of lower symmetry was looked for, except any that an order of spins or orbitals brings, so the crystal may be unstable against one.", "The crystal's relaxation moved far from the starting structure.", "Through its 6 Br, Ce shares corners with 6 Cu. Through its 6 Br, Cu shares corners with 3 Ce and 3 Cu (Cu–Br–Cu 180°). That count leaves out Cs.", "Its Fermi level lies about 0.1 eV below a gap of about 0.8 eV, with 1 hole between them for every 15 atoms."]}, "run_times": {"relaxation_and_ground_state": ["The learned potential PET-MAD, first guess at the structure, which DFT may not use (15 atoms): 13 s on 4 vCPUs (AMD EPYC).", "r²SCAN+rVV10 single point, 7 runs (15 atoms): from 13 s (36 k-points, light settings) to 42 s (36 k-points, spin-polarised, light settings) on 4 vCPUs (Intel Xeon), summing to 3.1 min.", "r²SCAN+rVV10 single point, 16 runs (spin-polarised): from 6 s (15 atoms, 36 k-points, light settings) to 1.9 min (30 atoms, 144 k-points) on 16 vCPUs, summing to 9.2 min.", "r²SCAN+rVV10 relaxation, 4 runs (spin-polarised): from 14 s (15 atoms, 100 k-points, 6 steps) to 82 s (30 atoms, 144 k-points, 6 steps) on 16 vCPUs, summing to 3.2 min.", "r²SCAN+rVV10 single point with band energies, 2 runs (15 atoms, 288 k-points, spin-polarised): 20 s (bands at 84 k-points) and 39 s (bands at 15 k-points) on 16 vCPUs.", "Together these used 3.8 vCPU-hours."]}}